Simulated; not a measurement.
{"formula": "NaCaAlF6", "space_group": "P321", "property": "Seebeck coefficient against doping and temperature", "of": {"carriers": "electrons"}, "method": {"name": "Boltzmann equation at a constant relaxation time, on HSE06's bands with spin–orbit coupling, as our own script fitted them to its levels and r²SCAN's", "program": "The DFT code and BoltzTraP2 26.3.1", "known_error": "In our only tests with gaps over 1 eV in r²SCAN, on three oxides and TiCoSb, whose gaps reach 2.2 eV, it fell short of all 14 measured coefficients, typically by a third."}, "notes": ["BoltzTraP2 interpolated the bands from 36 k-points that symmetry leaves distinct, and misses further points near the edges by about 1 meV.", "Each mass is that of one parabolic band with as many electrons and the same conductivity or Seebeck coefficient.", "The values without an axis are for grains of all orientations side by side.", "While one sign of carrier conducts, the coefficient depends on how the relaxation time changes with energy, and not on its length. The second set of values has scattering in proportion to the density of states, which in doped crystals missed measurements by more, nearly always falling short, and sometimes had the wrong sign.", "The highest power factor is sought among the dopings of 10¹⁷ to 10²¹ per cm³ that give the coefficient the carriers' own sign, and leave the Fermi level within 0.5 eV of the gap.", "Doping only moves the Fermi level in the static crystal's bands, which is crude at 10²¹ per cm³. Phonon drag and polarons are left out, and whether the crystal can be so doped or so heated isn't calculated.", "The remaining notes are on the crystal's structure and ground state.", "The gap of a halide in r²SCAN is typically 25 to 35% too narrow, by our tests."], "caution": "Some of these results are doubtful; see the notes after them.", "values": {"net_doping_per_cm3": [1e+18, 1e+19, 1e+20, 1e+21], "seebeck_coefficient_microvolt_per_K": {"300 K": [-422, -230, -78, null], "600 K": [-513, -317, -139, null], "900 K": [-567, -370, -183, null]}, "seebeck_coefficient_with_scattering_by_density_of_states_microvolt_per_K": {"300 K": [-372, -186, -52, null], "600 K": [-465, -271, -103, null], "900 K": [-519, -323, -143, null]}, "seebeck_coefficient_by_axis_microvolt_per_K": {"a": {"300 K": [-421, -229, -77, null], "600 K": [-512, -316, -140, null], "900 K": [-568, -371, -185, null]}, "c": {"300 K": [-424, -232, -78, null], "600 K": [-514, -317, -137, null], "900 K": [-565, -368, -180, null]}}, "conductivity_over_relaxation_time_1e18_per_ohm_m_s": {"300 K": [0.049, 0.48, 4.7, null], "600 K": [0.048, 0.48, 4.7, null], "900 K": [0.047, 0.47, 4.7, null]}, "conductivity_over_relaxation_time_by_axis_1e18_per_ohm_m_s": {"a": {"300 K": [0.049, 0.49, 4.7, null], "600 K": [0.048, 0.48, 4.7, null], "900 K": [0.047, 0.47, 4.7, null]}, "c": {"300 K": [0.048, 0.48, 4.8, null], "600 K": [0.047, 0.47, 4.7, null], "900 K": [0.047, 0.47, 4.6, null]}}, "fermi_level_above_the_conduction_band_bottom_eV": {"300 K": [-0.06, 0.01, 0.13, null], "600 K": [-0.18, -0.05, 0.12, null], "900 K": [-0.31, -0.13, 0.09, null]}, "conductivity_mass_in_electron_masses": {"300 K": [0.58, 0.58, 0.6, null], "600 K": [0.59, 0.59, 0.6, null], "900 K": [0.6, 0.6, 0.6, null]}, "seebeck_mass_in_electron_masses": {"300 K": [0.57, 0.58, 0.58, null], "600 K": [0.58, 0.58, 0.59, null], "900 K": [0.59, 0.59, 0.59, null]}, "highest_power_factor_over_relaxation_time_1e10_W_per_m_K2_s": {"300 K": 3.2, "600 K": 9.1, "900 K": 17}, "doping_at_that_power_factor_per_cm3": {"300 K": 4e+19, "600 K": 1e+20, "900 K": 2e+20}, "seebeck_coefficient_at_that_power_factor_microvolt_per_K": {"300 K": -132, "600 K": -127, "900 K": -125}, "gap_of_these_bands_eV": 9.57}, "structure": {"cell": {"a": 8.913, "c": 5.055}, "sites": [["Na", "3e", 0.2877, 0, 0], ["Ca", "3f", 0.6284, 0, 0.5], ["Al", "1b", 0, 0, 0.5], ["Al", "2d", "1/3", "2/3", -0.0004], ["F", "6g", 0.0852, 0.8913, 0.2992], ["F", "6g", 0.1428, 0.5542, 0.2076], ["F", "6g", 0.2248, 0.7492, 0.7919]], "relaxed_in": "r²SCAN", "starting_structure": "a measured one from the Crystallography Open Database"}, "ground_state": {"method": "r²SCAN", "program": "dft", "energy_above_hull_meV_per_atom": 0, "magnetic_order": "none"}, "notes_on_the_results": {"notes": ["The bands are r²SCAN's, corrected by a fit to HSE06's own levels at 36 k-points. Near the edges the fit misses a point that is left out of it by about 1 meV, on average.", "The bands have a gap of 9.57 eV, against a gap of 8.17 eV in r²SCAN with spin–orbit coupling.", "Within 0.3 eV of their bottom, the conduction bands have minima at Γ (one valley).", "A null Seebeck coefficient at one doping is where the Fermi level would lie over 0.5 eV beyond the gap, which wasn't calculated."]}, "run_times": {"this_property": ["r²SCAN+SOC single point with band energies, 3 runs (27 atoms, 36 k-points): from 45 s (bands at 6 k-points) to 85 s (bands at 52 k-points) on 16 vCPUs (Intel Xeon), summing to 3.2 min.", "Gaussian-process model of a hybrid's correction to the bands, 3 runs: 1 to 2 s each on 4 vCPUs (AMD EPYC), summing to 5 s.", "HSE06+SOC single point with band energies, 4 runs (27 atoms, 16 k-points, light settings): from 4.1 min (bands at 6 k-points) to 10 min (bands at 9 k-points) on 32 vCPUs (Intel Xeon), summing to 28 min.", "BoltzTraP2, band interpolation and Boltzmann transport (27 atoms, 60 bands, 36 irreducible k-points): 11 s on 4 vCPUs (AMD EPYC).", "BoltzTraP2, band interpolation and search for valleys (27 atoms, 60 bands, 36 irreducible k-points): 4 s on 4 vCPUs (AMD EPYC).", "Together these used 16 vCPU-hours."]}}